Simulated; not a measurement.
{"formula": "BaNdFe2O5", "space_group": "Pmma", "property": "magnetic ground state among collinear orders", "method": {"name": "r²SCAN+U (U = 2.5 eV on Fe)", "program": "our DFT code", "known_error": "On oxides and halides with a U in our tests, it told rightly whether a magnet has a net moment or is an antiferromagnet in 158 of 184, missed measured ordered moments by 0.3 μB on average, and gave an order to 10 of 11 that really have none. Its competing phases and elements may have used one too. Put on one zero, their energies agreed within 0.13 meV per atom in nine of ten, but about one magnetic run in fifty ended in another state."}, "notes": ["The moments are spins alone, and a site's is that within a sphere whose radius is about 0.4 of its atom's shortest bond.", "A label such as Fe1 counts that element's sites, in the structure's order.", "A measured crystal that otherwise matches it is reported with a distortion to a lower symmetry, which the calculated one lacks.", "Nd is calculated as trivalent, with its 4f electrons held in the core, so their moment and levels are left out. Its PAW file is pslibrary's, regenerated with an added f projector that was set by agreement with VASP.", "In our tests on oxides, the gap in r²SCAN with a U missed measured ones by 0.5 eV on average, and was about as often too wide as too narrow."], "caution": "Some of these results are doubtful; see the notes after them.", "values": {"magnetic_order_without_4f_moments": "antiferromagnetic", "kind_of_order_is_decided_in_this_method": true, "net_moment_without_4f_moments_μB_per_formula_unit": 0.0, "site_moments_without_4f_moments_μB": {"Fe1": [3.72, -3.72], "Fe2": [3.24, -3.24], "O3": [0.15, -0.15], "O4": [0.08, -0.08]}, "list_of_orders": [{"order": "the ground state's order (spins opposed in all of the Fe1–Fe2 pairs at 3.76 Å, all of the Fe1–Fe1 pairs at 3.94 Å, all of the Fe2–Fe2 pairs at 3.94 Å, all of the Fe1–Fe2 pairs at 3.95 Å and all at 4.00 Å)", "energy_meV_per_magnetic_atom": -149}, {"order": "spins opposed in none of the Fe1–Fe2 pairs at 3.76 Å, all of the Fe1–Fe1 pairs at 3.94 Å, all of the Fe2–Fe2 pairs at 3.94 Å, all of the Fe1–Fe2 pairs at 3.95 Å and all at 4.00 Å", "energy_meV_per_magnetic_atom": -145}, {"order": "spins opposed in all of the Fe1–Fe2 pairs at 3.76 Å, all of the Fe1–Fe1 pairs at 3.94 Å, all of the Fe2–Fe2 pairs at 3.94 Å, none of the Fe1–Fe2 pairs at 3.95 Å and all at 4.00 Å", "energy_meV_per_magnetic_atom": -121}, {"order": "parallel spins", "energy_meV_per_magnetic_atom": 0}]}, "structure": {"cell": {"a": 8.189, "b": 3.89, "c": 7.67}, "sites": [["Ba", "2a", 0, 0, 0], ["Nd", "2c", 0, 0, 0.5], ["Fe", "2f", 0.25, 0.5, 0.2489], ["Fe", "2f", 0.25, 0.5, 0.7366], ["O", "2e", 0.25, 0, 0.3072], ["O", "2e", 0.25, 0, 0.6866], ["O", "2f", 0.25, 0.5, 0.004], ["O", "4j", 0.0137, 0.5, 0.3021]], "relaxed_in": "r²SCAN+U (U = 2.5 eV on Fe)", "starting_structure": "a measured one from the Crystallography Open Database"}, "ground_state": {"method": "r²SCAN+U", "program": "our DFT code", "energy_above_hull_meV_per_atom": 2}, "notes_on_the_results": {"notes": ["By their coarse meshes of k-points, the list's energies can be several meV off.", "The crystal's relaxation began in space group Pmc2_1 with 18 atoms in the primitive cell, and ended within 0.03 Å of the higher symmetry of space group Pmma.", "The lowest calculated mixture of competing phases rests on the fitted energy of Fe, with which that metal's compounds are usually off by 0.1 eV for each of its atoms, and seldom by over 0.3. Alloys and other metal-rich compounds of Fe are left out in r²SCAN+U, and one of them might lower the mixture.", "Spins are opposed in all of the Fe1–Fe2 pairs at 3.74 Å and in all of the Fe1–Fe1 pairs at 3.89 Å. The pairs that O bridges at over 140° are Fe–O–Fe at 3.89 to 4.10 Å (154 to 180°), all opposed.", "This is the lowest state found from 19 collinear starts. The list's distances and energies, per Fe, are from rougher runs with fewer k-points, on the structure relaxed from parallel spins. With the two compared states relaxed and with the full k-points, this state lies 157 meV per Fe below parallel spins. The list leaves out further states, from −117 up.", "The electrons with a U may settle in several states, and this is the lowest that a search found in this cell."]}}